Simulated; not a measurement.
{"formula": "Sr3Fe2O5", "space_group": "Cmmm", "property": "phonon spectrum", "method": {"name": "harmonic phonons by finite displacements in r²SCAN+U", "program": "Our DFT code for the forces and phonopy 4.13 for the interpolation, with our own scripts for the force constants and sums", "known_error": "In our tests of r²SCAN, 11 of 136 crystals with a measured structure had an imaginary mode, and in 7 crystals whose lowest mode was at 20i to 73i cm⁻¹, VASP's lay within 9 cm⁻¹ of it."}, "notes": ["The force constants are from frozen waves at 8 distinct wavevectors, on a superlattice that is at least 6 Å across.", "Its magnetic state has less symmetry than its space group, as has any distortion that comes with it, which can split modes, and where it makes two kinds of one named point, the softer is listed.", "The LO–TO splitting is from Born charges and ε∞ found by perturbation theory in our DFT code with PBEsol+U, on the crystal as relaxed in PBEsol+U, with a U of 3.5 eV on Fe, so the longitudinal modes and the highest frequency are less sure than the rest.", "The optical frequencies at Γ are without the shift of the longitudinal modes.", "The zone's boundary is listed only where a wave doubles the cell.", "The dispersion's lines are in the reciprocal axes of the conventional cell, and run from Γ up to the wave that doubles the primitive cell. A point with * is interpolated, which is least sure for the lowest branches, and can make a real mode imaginary. At ζ = 0 the longitudinal modes have their shift for that direction. On a superlattice under 10 Å across, a low mode with * can be off by half or more, as one was in our test of HfVGe. The moments make some equivalent directions unlike. Each line is only one of those, and its indices don't say which.", "A negative frequency is an imaginary one.", "Wavevectors q are in the reciprocal axes of the conventional cell. After ≡ comes the shortest equivalent one.", "The remaining notes are on the crystal's structure and ground state.", "A real form can lie above another if it is made at high pressure or temperature. DFT can also misrank two forms, as r²SCAN puts rutile above anatase, and hcp Co above bcc.", "In our tests on oxides, the gap in r²SCAN with a U missed measured ones by 0.5 eV on average, and was about as often too wide as too narrow.", "r²SCAN+U can choose the wrong magnetic order, or give one to a crystal that really has none."], "caution": "Some of these results are doubtful; see the notes after them.", "values": {"has_imaginary_modes": true, "most_imaginary_frequency_cm-1": -67, "most_imaginary_at": "q = (1, 0, 0) ≡ (0, 1, 0)", "highest_frequency_cm-1": 617, "optical_frequencies_at_gamma_cm-1": [-60, 93, 116, 118, 125, 132, 134, 161, 164, 167, 174, 183, 185, 187, 239, 272, 274, 284, 309, 324, 343, 438, 446, 485, 496, 528, 563], "highest_longitudinal_frequency_at_gamma_cm-1": 598, "frequencies_at_zone_boundary_cm-1": {"q = (1, 0, 0) ≡ (0, 1, 0)": [-67, 53, 65, 68, 72, 80, 105, 116, 135, 136, 167, 167, 172, 175, 182, 189, 205, 242, 272, 276, 285, 297, 332, 428, 443, 485, 496, 511, 531, 607], "q = (1/2, 1/2, 0)": [69, 73, 94, 94, 109, 134, 136, 138, 149, 156, 180, 191, 206, 206, 218, 228, 247, 250, 258, 268, 272, 307, 320, 376, 414, 468, 474, 499, 579, 617], "q = (0, 0, 1/2)": [73, 98, 106, 115, 119, 120, 129, 152, 165, 176, 182, 185, 203, 226, 239, 268, 274, 294, 331, 335, 335, 338, 345, 375, 394, 395, 462, 474, 489, 501], "q = (1, 0, 1/2) ≡ (0, 1, 1/2)": [75, 98, 103, 120, 129, 131, 136, 152, 158, 164, 171, 195, 208, 210, 235, 270, 277, 300, 309, 314, 354, 355, 368, 372, 380, 400, 455, 473, 489, 503], "q = (1/2, 1/2, 1/2)": [82, 90, 115, 138, 144, 150, 157, 164, 177, 180, 183, 185, 213, 221, 250, 264, 266, 277, 282, 286, 296, 300, 314, 348, 366, 402, 424, 433, 525, 573]}, "dispersion_cm-1": {"(ζ, 0, 0)": {"ζ = 0": [-60, 0, 0, 0, 93, 117, 118, 125, 132, 134, 161, 164, 167, 174, 183, 187, 194, 239, 274, 284, 309, 317, 343, 409, 438, 446, 485, 528, 563, 582], "ζ = 1/2*": [69, 73, 93, 95, 109, 135, 135, 138, 149, 157, 180, 191, 206, 207, 217, 228, 242, 258, 261, 262, 269, 308, 324, 367, 426, 452, 485, 497, 579, 617], "ζ = 1": [-67, 53, 65, 68, 72, 80, 105, 116, 135, 136, 167, 167, 172, 175, 182, 189, 205, 242, 272, 276, 285, 297, 332, 428, 443, 485, 496, 511, 531, 607]}, "(0, ζ, 0)": {"ζ = 0": [-60, 0, 0, 0, 93, 116, 118, 125, 132, 134, 161, 167, 168, 174, 185, 187, 207, 239, 272, 274, 284, 309, 324, 431, 438, 485, 496, 511, 528, 598], "ζ = 1/2*": [-64, 35, 37, 40, 88, 97, 120, 121, 131, 135, 163, 168, 172, 173, 183, 189, 206, 241, 273, 274, 285, 303, 329, 429, 441, 485, 496, 511, 529, 603], "ζ = 1": [-67, 53, 65, 68, 72, 80, 105, 116, 135, 136, 167, 167, 172, 175, 182, 189, 205, 242, 272, 276, 285, 297, 332, 428, 443, 485, 496, 511, 531, 607]}, "(0, 0, ζ)": {"ζ = 0": [-60, 0, 0, 0, 93, 116, 118, 125, 134, 154, 161, 164, 173, 183, 185, 187, 200, 239, 272, 274, 309, 324, 343, 385, 438, 446, 485, 496, 528, 563], "ζ = 1/4*": [44, 68, 97, 105, 114, 124, 141, 143, 157, 159, 173, 181, 192, 199, 218, 222, 239, 270, 283, 302, 320, 335, 339, 389, 414, 423, 480, 481, 492, 522], "ζ = 1/2": [73, 98, 106, 115, 119, 120, 129, 152, 165, 176, 182, 185, 203, 226, 239, 268, 274, 294, 331, 335, 335, 338, 345, 375, 394, 395, 462, 474, 489, 501]}}, "density_of_states": {"bin_width_cm-1": 40, "percent_of_modes": [0, 3, 11, 14, 14, 10, 10, 9, 5, 4, 6, 5, 3, 2, 2, 1], "percent_imaginary": 0.3}, "mean_frequency_cm-1": null, "zero_point_energy_meV_per_atom": null, "vibrational_entropy_J_per_K_mol_atoms": null, "isochoric_heat_capacity_J_per_K_mol_atoms": null}, "structure": {"cell": {"a": 4.047, "b": 20.872, "c": 3.361}, "sites": [["Sr", "2a", 0, 0, 0], ["Sr", "4i", 0, 0.1878, 0], ["Fe", "4j", 0, 0.4035, 0.5], ["O", "2c", 0.5, 0, 0.5], ["O", "4j", 0, 0.0958, 0.5], ["O", "4j", 0, 0.3083, 0.5]], "relaxed_in": "r²SCAN+U (U = 2.5 eV on Fe)", "starting_structure": "a calculated one from the Materials Project"}, "ground_state": {"method": "r²SCAN+U", "program": "our DFT code", "energy_above_hull_meV_per_atom": 88, "magnetic_order": "antiferromagnetic"}, "notes_on_the_results": {"notes": ["There are imaginary modes at 2 of the 8 wavevectors that were calculated. The lowest calculated mode is 67i cm⁻¹ at the zone-boundary point q = (1, 0, 0) ≡ (0, 1, 0). It has 58% of its kinetic energy on Sr, 26% on O and 16% on Fe, and moves the atoms mostly along c. O moves furthest. So the crystal would distort at 0 K, unless zero-point motion prevents it. Heat can make such a structure stable, which harmonic phonons can't show.", "The sums over the modes don't count as values, since they need every mode to be real. With every imaginary mode, which is 0.3% of all, taken as a real one of the same size, the sums over the zone give a mean frequency of 257 cm⁻¹, a zero-point energy of 47.8 meV per atom, and at 298 K an entropy of 25.2 and a heat capacity of 21.5 J/(K·mol of atoms).", "The forces are those of its calculated antiferromagnetic order at 0 K.", "The remaining notes are on the crystal's structure and ground state.", "Another structure of this formula, one from the Materials Project in space group Immm, lies 73 meV per atom below the crystal.", "The lowest calculated mixture of competing phases rests on the fitted energy of Fe, with which that metal's compounds are usually off by 0.1 eV for each of its atoms, and seldom by over 0.3. Alloys and other metal-rich compounds of Fe are left out in r²SCAN+U, and one of them might lower the mixture."]}, "run_times": {"this_property": ["Our DFT code, r²SCAN+U single point, 95 runs (spin-polarised): from 16 s (20 atoms, 96 k-points) to 71 s (40 atoms, 48 k-points) on 16 vCPUs (AMD EPYC), summing to 71 min.", "Our DFT code, PBEsol+U single point, 4 runs (20 atoms, spin-polarised): from 12 s (24 k-points, light settings) to 17 s (36 k-points) on 4 vCPUs (AMD EPYC), summing to 55 s.", "Our DFT code, PBEsol+U single point (20 atoms, 147 k-points, spin-polarised): 12 s on 16 vCPUs (AMD EPYC).", "Our DFT code, PBEsol+U search for the lowest filling of the orbitals, 2 runs (20 atoms, 9 k-points, spin-polarised, light settings): 4 to 5 s each on 4 vCPUs (AMD EPYC).", "Our DFT code, PBEsol+U relaxation (20 atoms, 36 k-points, spin-polarised, 6 steps): 12 s on 16 vCPUs (AMD EPYC).", "Our DFT code, PBEsol+U single point with band energies, 3 runs (20 atoms, 147 k-points, spin-polarised): from 12 s (bands at 10 k-points) to 32 s (bands at 132 k-points) on 16 vCPUs (AMD EPYC), summing to 61 s.", "Our DFT code, PBEsol+U DFPT permittivity and Born charges with their ground state (20 atoms, 96 k-points, further k-points of its own for the field's response, spin-polarised): 80 s on 16 vCPUs (AMD EPYC).", "phonopy, phonon spectrum and thermal properties from given force constants (10 atoms): 3 s on 4 vCPUs (Intel Xeon).", "phonopy, phonon density of states from given force constants (10 atoms): 2 s on 4 vCPUs (Intel Xeon).", "phonopy, phonon dispersion from given force constants (10 atoms): 2 s on 4 vCPUs (Intel Xeon).", "Together these used 20 vCPU-hours."]}}